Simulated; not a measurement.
{"material": "Fm-3m TiN(100) on I4₁md NbP(001)", "family": "joints between two conductors", "design": {"substrate": "NbP", "film": "TiN", "fit": 1}, "method": "One abrupt interface between two stoichiometric slabs in vacuum, at 0 K, with the film strained to the substrate. Indices are on the axes of each space group's standard setting. Each crystal was relaxed beforehand in r²SCAN+rVV10 in VASP. The learned potential PET-MAD ranked its faces and endings, and with D3 chose the arrangement, and but for magnetic metals and some other magnets set the film's thinning and inner displacements and each slab's far face, which DFT holds as they are. On earlier builds of our DFT code (PAW, 480 eV, dipole correction), r²SCAN+rVV10 first relaxed up to 6 Å on each side of the interface, and the same atoms of each slab alone, for up to three pairs of endings. The reported pair is the one that then had the highest work of separation less the cost of its two cuts, which is the potential's. The (001) of NbP is cut with its metal outermost. Wherever its bare slab's outer plane isn't yet wholly of P, the method starts that slab again with its outer bilayer slid and turned over, so that each Nb lies over an atom of P in the next bilayer, and each P over one of Nb. The film is then joined to the substrate again. PET-MAD, with D3, tries 48 placings of the two relaxed slabs as rigid bodies, and r²SCAN+rVV10 relaxes the best. That cell ends within 0.05 J/m² of the first, so the first is reported. In the reported joined cell, NbP's outer plane is still wholly of Nb. The other bare slab is the search's own, and may not be its lowest.", "check_against_measurements": {"summary": "The works were compared with published values for 30 pairs. The 6 pairs of solid elements, whose values rest on estimated surface energies, were 0.27 J/m² off (root mean square), but the 24 of a metal on a carbide, nitride or boride, mostly measured as liquid drops and then raised by 28% (the median by which the solid metals' calculated surface energies exceed their liquids' measured surface tensions), were 1.3 J/m² too high on average, and their differences hardly beat predicting none (1.15 against 1.26 J/m²). The work functions of 41 faces, nearly all of elements, were 0.31 eV off, and 0.11 eV too low on average. Works between other compounds, and the distance, are unchecked. About a fifth of the library was added after this comparison: most of its magnets, ordered alloys and semimetals, every crystal of over 24 atoms, and those with Pr, Nd or a noble gas.", "properties": {"work of separation": {"bar": "missed, with an error in a change of 1.18 J/m², against a bar of 0.45 and 1.44 for predicting no change", "least_change_taken_as_resolved": "1.45 J/m²"}, "contact potential": {"bar": "missed, with an error in a change of 0.41 eV, against a bar of 0.30 and 0.82 for predicting no change", "least_change_taken_as_resolved": "0.45 eV"}}}, "warnings": ["Nothing tests how far the two crystals would react in time, or whether this interface could be grown. Other faces, endings or oxygen contents can give very different values."], "caution": "Some of these results are doubtful; see the notes after them.", "substrate": {"formula": "NbP", "space_group": "I4_1md", "lattice_lengths_A": [3.334, 3.334, 11.399], "face": "(001)", "cells_in_the_ending": 1, "outer_planes_before_relaxing": "Nb, P at 0.9 Å, Nb at 2.8 Å", "on_the_relaxed_bare_face": "each element's outermost atom lies at a depth of 0.0 Å for P and 0.9 Å for Nb", "bare_work_function_eV": 4.58}, "film": {"formula": "TiN", "space_group": "Fm-3m", "lattice_lengths_A": [4.233, 4.233, 4.233], "face": "(100)", "cells_in_the_ending": 1, "outer_planes_before_relaxing": "TiN, TiN at 2.1 Å", "on_the_relaxed_bare_face": "each element's outermost atom lies at a depth of 0.0 Å for N and 0.2 Å for Ti", "note": "The lattice lengths are the unstrained crystal's, and the bare levels the strained film's.", "bare_work_function_eV": 2.86}, "fit": "5 cells of TiN(100) on 4 of NbP(001), with [031] along [010], in 44.5 Å² and 100 atoms; the film is strained by −0.4% and −0.4% in the plane and +0.3% along its normal", "values": {"work_of_separation_J_per_m2": 1.12, "shortest_distance_across_A": null, "contact_potential_eV": -1.73}, "standard_errors": {}, "definitions": {"work_of_separation_J_per_m2": "The energy to part the interface into two relaxed slabs, with the film still strained.", "shortest_distance_across_A": "The shortest distance between an atom of the substrate and one of the film.", "contact_potential_eV": "The film's work function less the substrate's, on the bare faces that join."}, "search": ["the learned potential PET-MAD, with D3's dispersion, relaxed 32 placings, and has a work of separation of 2.73 J/m² for this one, against its own bare slabs", "NbP ends, before relaxing and in one cell of its face, in Nb, P at 0.9 Å, Nb at 2.8 Å", "TiN ends, before relaxing and in one cell of its face, in TiN, TiN at 2.1 Å"], "other_endings": [], "bonding": null, "structure": {"cell_A": [[6.669, 0.0, 0.0], [0.0, 6.669, 0.0], [0.0, 0.0, 38.4]], "symbols": "P Nb P Nb P Nb P Nb P Nb P Nb P Nb P Nb P Nb P Nb P Nb P Nb P Nb P Nb P Nb P Nb P Nb P Nb P Nb P Nb Ti N Ti N Ti N Ti N Ti N Ti N Ti N Ti N Ti N Ti N Ti N Ti N Ti N Ti N Ti N Ti N Ti N Ti N Ti N Ti N Ti N Ti N Ti N Ti N Ti N Ti N Ti N Ti N Ti N Ti N", "substrate_atoms": 40, "positions_from_the_learned_potential_A": [[1.67, 1.66, 6.64], [3.34, 3.33, 7.52], [0.0, 1.66, 9.46], [1.67, 3.33, 10.42], [0.0, 0.0, 12.31], [1.67, 1.67, 13.25], [1.66, 0.0, 15.16], [3.33, 1.67, 16.09], [1.66, 1.67, 17.97], [3.39, 3.42, 18.84], [1.67, 4.99, 6.64], [3.34, 6.66, 7.52], [0.0, 4.99, 9.46], [1.67, 6.66, 10.42], [0.0, 3.33, 12.31], [1.67, 5.0, 13.25], [1.66, 3.33, 15.16], [3.32, 5.0, 16.1], [1.66, 5.0, 18.05], [3.25, 0.06, 18.84], [5.0, 1.66, 6.64], [0.0, 3.33, 7.52], [3.34, 1.66, 9.46], [5.0, 3.33, 10.42], [3.33, 0.0, 12.31], [5.0, 1.67, 13.25], [4.99, 6.67, 15.16], [6.66, 1.66, 16.09], [4.99, 1.67, 18.01], [0.08, 3.28, 18.85], [5.0, 4.99, 6.64], [0.0, 6.66, 7.52], [3.34, 4.99, 9.46], [5.0, 6.66, 10.42], [3.33, 3.33, 12.31], [5.0, 5.0, 13.25], [5.0, 3.34, 15.16], [0.01, 5.01, 16.1], [4.99, 5.0, 17.97], [6.6, 6.59, 18.83], [4.99, 1.66, 31.58], [5.66, 3.66, 31.76], [5.65, 3.66, 29.57], [4.99, 1.66, 29.59], [4.99, 1.66, 27.49], [5.66, 3.66, 27.46], [5.66, 3.67, 25.36], [4.99, 1.66, 25.42], [4.98, 1.66, 23.36], [5.65, 3.67, 23.28], [5.53, 3.62, 21.24], [4.99, 1.66, 21.33], [6.32, 5.66, 31.58], [0.32, 1.0, 31.76], [0.32, 0.99, 29.57], [6.32, 5.66, 29.59], [6.32, 5.66, 27.49], [0.32, 1.0, 27.46], [0.32, 0.99, 25.36], [6.32, 5.66, 25.35], [6.35, 5.66, 23.21], [0.33, 1.0, 23.27], [0.29, 1.11, 21.23], [6.34, 5.74, 21.02], [2.32, 0.33, 31.58], [2.99, 2.33, 31.76], [2.99, 2.33, 29.57], [2.32, 0.33, 29.59], [2.32, 0.33, 27.49], [2.99, 2.33, 27.46], [2.98, 2.33, 25.36], [2.32, 0.32, 25.35], [2.32, 0.3, 23.21], [2.97, 2.33, 23.27], [3.01, 2.21, 21.23], [2.4, 0.3, 21.01], [3.65, 4.33, 31.58], [4.32, 6.33, 31.76], [4.32, 6.33, 29.57], [3.65, 4.33, 29.59], [3.65, 4.33, 27.49], [4.32, 6.33, 27.46], [4.32, 6.32, 25.36], [3.65, 4.33, 25.35], [3.62, 4.33, 23.21], [4.32, 6.32, 23.28], [4.44, 6.36, 21.23], [3.63, 4.25, 21.03], [0.99, 3.0, 31.58], [1.66, 5.0, 31.76], [1.65, 5.0, 29.57], [0.99, 3.0, 29.59], [0.99, 3.0, 27.49], [1.65, 5.0, 27.46], [1.65, 5.0, 25.33], [0.99, 3.0, 25.35], [0.98, 3.03, 23.21], [1.65, 5.0, 23.13], [1.65, 5.0, 20.9], [0.91, 3.02, 21.02]], "relaxed_positions_A": [[1.67, 1.66, 6.64], [3.34, 3.33, 7.52], [0.0, 1.66, 9.46], [1.67, 3.33, 10.42], [0.0, 0.0, 12.31], [1.67, 1.67, 13.25], [1.67, 0.0, 15.16], [3.34, 1.67, 16.11], [1.66, 1.67, 18.01], [3.4, 3.43, 18.9], [1.67, 4.99, 6.64], [3.34, 6.66, 7.52], [0.0, 4.99, 9.46], [1.67, 6.66, 10.42], [0.0, 3.33, 12.31], [1.67, 5.0, 13.25], [1.66, 3.33, 15.16], [3.32, 5.0, 16.1], [1.66, 5.0, 18.03], [3.25, 0.06, 18.9], [5.0, 1.66, 6.64], [0.0, 3.33, 7.52], [3.34, 1.66, 9.46], [5.0, 3.33, 10.42], [3.33, 0.0, 12.31], [5.0, 1.67, 13.25], [5.0, 6.67, 15.16], [6.66, 1.66, 16.11], [5.0, 1.67, 18.04], [0.08, 3.27, 18.9], [5.0, 4.99, 6.64], [0.0, 6.66, 7.52], [3.34, 4.99, 9.46], [5.0, 6.66, 10.42], [3.33, 3.33, 12.31], [5.0, 5.0, 13.25], [5.0, 3.34, 15.16], [0.01, 5.0, 16.1], [5.0, 5.0, 17.98], [6.6, 6.57, 18.89], [4.99, 1.66, 31.64], [5.66, 3.66, 31.83], [5.65, 3.66, 29.64], [4.99, 1.66, 29.66], [4.99, 1.66, 27.55], [5.66, 3.66, 27.52], [5.65, 3.67, 25.41], [4.99, 1.66, 25.47], [4.99, 1.66, 23.38], [5.65, 3.67, 23.33], [5.54, 3.64, 21.3], [4.99, 1.66, 21.35], [6.32, 5.66, 31.64], [0.32, 1.0, 31.83], [0.32, 0.99, 29.64], [6.32, 5.66, 29.66], [6.32, 5.66, 27.55], [0.32, 0.99, 27.52], [0.32, 1.0, 25.42], [6.32, 5.66, 25.42], [6.36, 5.67, 23.28], [0.33, 1.0, 23.32], [0.3, 1.1, 21.27], [6.33, 5.74, 21.09], [2.32, 0.33, 31.64], [2.99, 2.33, 31.83], [2.99, 2.33, 29.64], [2.32, 0.33, 29.66], [2.32, 0.33, 27.55], [2.99, 2.33, 27.52], [2.98, 2.33, 25.42], [2.32, 0.33, 25.42], [2.32, 0.29, 23.28], [2.98, 2.32, 23.32], [3.0, 2.22, 21.27], [2.4, 0.31, 21.08], [3.65, 4.33, 31.64], [4.32, 6.33, 31.83], [4.32, 6.33, 29.64], [3.65, 4.33, 29.66], [3.65, 4.33, 27.55], [4.32, 6.33, 27.52], [4.32, 6.32, 25.41], [3.65, 4.33, 25.42], [3.62, 4.32, 23.28], [4.32, 6.32, 23.33], [4.43, 6.35, 21.29], [3.64, 4.25, 21.1], [0.99, 2.99, 31.64], [1.66, 5.0, 31.83], [1.65, 4.99, 29.64], [0.99, 2.99, 29.66], [0.99, 3.0, 27.55], [1.65, 5.0, 27.52], [1.65, 5.0, 25.42], [0.98, 3.0, 25.42], [0.98, 3.03, 23.28], [1.65, 5.0, 23.22], [1.65, 5.0, 21.05], [0.91, 3.02, 21.09]], "largest_force_eV_per_A": 0.048}, "notes_on_the_results": {"warnings": ["Alone, the slab of NbP has rearranged, moving an atom of Nb by 2.0 Å. Its bare levels are that slab's, and the work is measured against it.", "The new slab is one more start, and not a search of the face's reconstructions, and the second joined cell is one more placing. A lower joined cell would have a higher work, and could have another line-up and dipole. The comparison with measurements had each search's own bare slabs and joined cell, so it doesn't test a work that is found this way.", "The two joined cells are within 0.15 J/m² of each other, so either may form."], "why_null": "Values of shortest_distance_across_A and bonding that aren't known to be sound are left out."}, "run_times": ["structure search with the learned potential PET-MAD and D3 (100 atoms): 128 s on 16 vCPUs (AMD EPYC).", "r²SCAN+rVV10 relaxation of a slab in our DFT code, 3 runs (40 to 100 atoms): 56 to 489 s each on 16 vCPUs (AMD EPYC, Intel Xeon).", "r²SCAN+rVV10 single point of a slab in our DFT code, 3 runs (40 to 100 atoms): 28 to 188 s each on 16 vCPUs (AMD EPYC, Intel Xeon).", "r²SCAN+rVV10 single point of a slab in our DFT code, 2 runs (100 atoms): 134 to 165 s each on 16 vCPUs (AMD EPYC).", "r²SCAN+rVV10 single point of a slab in our DFT code, 3 runs (40 to 60 atoms): 82 to 309 s each on 8 vCPUs (AMD EPYC, Intel Xeon).", "r²SCAN+rVV10 relaxation of a slab in our DFT code (40 atoms): 106 s on 8 vCPUs (AMD EPYC).", "search of a film's placings with the learned potential PET-MAD and D3 (100 atoms): 51 s on 16 vCPUs (AMD EPYC).", "r²SCAN+rVV10 relaxation of a slab in our DFT code (100 atoms): 227 s on 16 vCPUs (AMD EPYC)."]}